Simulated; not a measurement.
{"film": "amorphous In–Ga–Zn oxide (In:Ga:Zn = 4:1:1)", "defect": "a doubly ionised oxygen vacancy", "series": "Oxygen vacancies in whole cells of amorphous In–Ga–Zn oxides, from film to film", "method": "Plane-wave PAW DFT in our DFT code, at the one k-point (¼, ¼, ¼) and at the film's own fixed lattice. r²SCAN found the structures, with the middle of a smooth cutoff at 330 eV in the searches and then at 540 eV. HSE06, DD-PBE0 and HISS are single points at those structures, at 510 eV. DD-PBE0 has 1/ε∞ = 0.257 of exact exchange, by the film's calculated ε∞, and HISS is a double range-separated hybrid. An even number of electrons was relaxed without spin, and then tested for a lower magnetic state in r²SCAN, but not in the hybrids. \"HSE06, relaxed\" has each structure converged again in HSE06. The search alone was at the k-point (½, ½, ½). A site is named by the metals about its O in the perfect film. A vacancy's site is the O's place that is left over when all O are matched to those by the least movement. The vacancy was relaxed at every O, and again with each near O halfway into it. Further starts came from a learned potential, which relaxed nine hard shakes at every O, and annealed the 16 lowest sites for 16 ps at up to 900 K. The neutral vacancy was relaxed at every O and about the lowest ionised forms, with metals drawn together, but had no anneal of its own, which may raise the level. A neutral form counts only if it keeps its electrons, though one that gives them to the conduction band may lie lower. A minimum or a hop wasn't kept if its atoms that move over 0.5 Å (16 or more, for a neutral form) form a chain across the cell, and so join their own images. A glass can relax for good when it's disturbed. So at low or limiting minima the defect was undone and the film relaxed, and any gain of over 0.05 eV was added back there, and at each minimum that is nearer to that film than to the first. That test can miss a gain, so a low site may still owe some of its depth to one. It can also find a gain that a form hadn't taken, which puts that form too high. A vacancy's O was put back in its own place and in other holes, 24 of them for the lowest sites. A minimum's chain across the cell was counted from the first film. But once the search had ended, up to two refused minima of charge +2 were tested further, if they lay over 0.05 eV under the lowest and had no chain as counted from a film that had relaxed for good. Each was kept if it stayed that low after more tests for a gain, and also after allowing for its change against plain vacancies in a cell four times as large. A gain that those tests found was also added back at any kept minimum that is nearer to its film than to every earlier one. The table's energies are r²SCAN single points at 540 eV on the search's structures. An O's lowest minimum may also be one that the search for hops came upon, and the low sites were searched hardest. The cell's lowest were relaxed again at 540 eV. A linear fit of ours, of the hybrids' energies to interatomic distances, then picked any further minima of charge +2 that a hybrid might put under the lowest, and up to three of those were converged too. One was passed over if it lay in another relaxed film, or if its own or a neighbour's undoing showed a gain in r²SCAN, or by that fit one of over half its depth in a hybrid. No value is the fit's. A formation energy has the Fermi level at the same method's conduction edge, with the atoms at rest, counts O from ½O₂ and H from ½H₂, and has Kumagai and Oba's correction for a charge's images, as the mean over the cell's converged structures at that charge. The level is the Fermi level at which the lowest forms that were found at the two charges tie, wherever they lie in the cell. It's counted from that edge, so one in the gap is negative. Lengths, charges and harmonic wavenumbers are r²SCAN's. In, Ga and Zn count as bonded to O within 2.65, 2.35 and 2.5 Å, and to H within 2.45, 2.2 and 2.25. A bond to O is broken or made if it passes that by 0.15 Å on both sides.", "film's_making": "The film is modelled by 7 cubic, periodic and stoichiometric cells of 174 atoms, with no surface and no hydrogen of their own. A learned potential cooled each from a melt, at 10 K/ps from 1,900 to 700 K, at no pressure. 1 more of this film's cells was dropped for beginning to crystallise. r²SCAN relaxed the cells to zero pressure, though a cube keeps a shear stress of about 1 GPa, and aged them: it put a vacancy (neutral, and +2) or a proton at each O, or a hydride beside each metal atom, relaxed, undid that and relaxed again, and kept any form that was over 0.04 eV lower with no O–O or metal–metal bond. A wider search can still find lower ones. A sputtered or ALD film isn't made so, and its structure may differ.", "known_errors": "In six cells of different compositions, r²SCAN's search for the ionised vacancy went on with more starts at every O, about 65% more hops and a longer anneal at 1,000 K, which lowered the lowest site in two, by 0.05 and 0.15 eV (2 and 10% of the long-range barrier). None of those cells was of lowered density. A minimum that is nearer to several relaxed films than to the first takes the greatest of their gains, which may be too much. At the search's own sites every method takes r²SCAN's gain, which the lowest has in about a third of the cells. Some of a site's depth in a hybrid may be a gain of the film's that r²SCAN lacks. The remaining tests were of defects at single sites in such films. Forms in five compositions were relaxed again in cells eight times as large, in r²SCAN at the lower cutoff and with no new search. Some bare vacancies then gave their electrons to the band, and fell by 0.4 to 1.5 eV (30% of r²SCAN's gap or more), so the small cell can hold forms that a film wouldn't. They were all three neutral ones whose filled level lay within 0.3 eV of the conduction edge, three of 13 from there to 0.7, and seven of nine at +1 within 0.6, but none of 13 deeper forms. With electrons kept at the defect, 39 levels moved by 0.05 eV (root mean square; 4% of that gap), and 81 formation energies by 0.06, but 20 others, in which more than five atoms move over 0.5 Å, by 0.18 (15%). At the same structures, 16 r²SCAN levels differed in VASP by 0.04 eV, and 40 formation energies by 0.07 (root mean squares; 3 and 5% of the gap). From each method's conduction edge, 29 levels lay on average 0.57 eV higher in r²SCAN than in the RPA with G₀W₀'s edge, and 0.40 higher in HSE06 (19 and 14% of G₀W₀'s gap). DD-PBE0's and HISS's differed from the RPA's by 2 and 5% of it (root mean squares), though their gaps are 17% wider.", "lab_check": "We found no measured thermodynamic level or formation energy of this defect in an amorphous film, so those and their trends with composition are unchecked. In crystalline ZnO, each method makes the vacancy deep, with no stable +1 charge, as is observed. Its filled level's depth there was 32% (1.0 eV) less than its absorption peak's energy in HSE06, which misses our bar of 0.8 eV, and 9 to 11% less in DD-PBE0 and HISS. With no bar set, 53 neutral vacancies' filled levels in amorphous InGaZnO₄ were compared with the mean optical depths of states in two sorts of transistor, which were put down to vacancies only by comparison with DFT. On average HSE06's were 17 and 31% too shallow, DD-PBE0's 36 and 13% too deep, and HISS's within 15%. HSE06's gap of amorphous InGaZnO₄ is 21% under measured ones, and DD-PBE0's and HISS's are 8 to 9% over.", "cell": {"name": "cell 6", "atoms": "In48 Ga12 Zn12 O102", "side_Å": 13.17, "film's_density_g/cm³": 6.37, "defects_per_cm³": "4e+20"}, "table_in_r²SCAN": {"columns": "the O that was taken out and its metals; after a plain relaxation, the O whose place is vacant, the furthest move of an atom in Å and the energy; and the energy of the lowest minimum that was found with the first O's place vacant. Energies are in eV, over the table's lowest.", "rows": ["72 In2Zn2 72 0.7 2.37 2.37", "73 In3Zn 73 1.6 1.92 1.92", "74 In4 74 0.5 1.80 1.79", "75 In3Ga 75 0.8 0.61 0.02", "76 InGaZn 76 1.1 1.59 1.08", "77 InZn3 77 0.8 1.46 1.30", "78 In4 78 0.5 2.68 2.58", "79 InGa2 79 1.8 1.93 1.91", "80 InGa2Zn 80 0.8 1.55 1.55", "81 In4 81 1.2 1.62 1.62", "82 In3 123 2.6 0.26 none", "83 In3Ga 83 0.8 0.90 0.89", "84 In3Ga 122 1.5 1.60 none", "85 In3Zn 85 0.5 1.27 1.19", "86 In3Zn 86 0.7 1.81 1.81", "87 In3 87 0.7 1.22 1.22", "88 In2Ga 88 1.0 1.60 1.60", "89 In2Ga 89 0.7 1.32 1.19", "90 In3Ga 90 1.4 1.39 1.39", "91 In2Zn 91 0.8 1.19 1.19", "92 In3 92 1.0 0.74 0.07", "93 In2Ga 93 1.1 1.82 1.72", "94 In3Ga 94 1.3 0.70 0.30", "95 In3Zn 95 1.0 2.81 1.77", "96 In4 96 0.5 2.57 1.92", "97 In3 97 0.3 2.46 1.96", "98 In4 98 1.1 1.51 1.51", "99 InGaZn 99 0.7 2.65 2.52", "100 In3Ga 114 1.6 1.52 0.99", "101 In3Ga 123 1.7 0.26 0.43", "102 In2Ga 121 2.1 1.53 2.32", "103 In4 103 0.8 0.69 0.46", "104 InZn2 104 0.9 1.00 1.00", "105 In2GaZn 105 1.2 1.95 1.95", "106 In3Zn 106 1.5 1.95 1.52", "107 In3Zn 107 1.3 0.94 0.75", "108 In2Ga 108 0.7 0.95 0.68", "109 In3 103 2.1 0.69 1.16", "110 In3Zn 170 2.6 0.74 1.52", "111 In3Ga 165 1.9 0.40 0.49", "112 In2Ga 112 1.6 1.31 1.31", "113 InGa2 113 0.8 1.40 1.31", "114 In2Ga 114 0.7 1.25 1.24", "115 In2Ga 115 0.8 1.13 1.13", "116 In2Ga 116 0.7 2.08 2.03", "117 In2Zn2 117 1.1 1.84 1.00", "118 In3Zn 118 0.6 1.66 1.62", "119 In4 119 0.8 1.99 1.99", "120 In2GaZn 120 1.1 0.90 0.90", "121 In4 121 1.4 1.53 1.53", "122 In2Zn 122 1.2 1.03 0.79", "123 In3 123 1.2 0.28 0.24", "124 In3Zn 124 0.9 1.50 1.48", "125 In4 125 0.9 1.47 1.44", "126 In2GaZn 126 1.0 2.07 1.25", "127 In3 127 1.0 0.10 0.10", "128 In3Ga 128 0.7 2.72 2.72", "129 InGaZn 129 1.2 2.09 0.79", "130 In2Ga 127 1.7 0.37 0.40", "131 In3 131 0.3 1.05 1.01", "132 In5 94 1.7 1.21 none", "133 In4 133 1.0 1.52 1.52", "134 InGaZn2 134 1.1 2.20 2.20", "135 In4 135 0.7 1.87 1.87", "136 InGaZn 136 1.3 0.77 0.54", "137 In3 137 1.4 1.09 1.09", "138 In3Zn 147 2.6 0.57 none", "139 In4 139 0.3 2.15 1.99", "140 In4 140 1.2 1.01 0.74", "141 In3Zn 141 0.9 1.58 1.49", "142 InGaZn 142 1.2 0.91 0.91", "143 In3Zn2 143 0.3 1.77 1.77", "144 In3Zn 123 3.5 0.31 none", "145 In3Ga 145 0.9 1.76 1.76", "146 In3Zn 146 1.1 1.09 1.09", "147 In2Ga2 147 1.3 0.57 0.37", "148 In3Zn 148 0.4 1.50 1.50", "149 In2Ga2 149 1.1 1.03 0.50", "150 In3Ga 150 1.1 0.95 0.27", "151 In4 151 0.7 0.61 0.47", "152 InZn2 152 0.9 0.66 0.43", "153 InGa2 153 1.1 1.25 0.88", "154 In2GaZn 154 1.2 0.59 0.59", "155 In2Ga 155 0.6 3.37 2.56", "156 In5 156 0.3 2.35 2.35", "157 In2Zn 157 1.3 0.84 0.00", "158 In3 127 2.2 0.10 1.21", "159 InGa2Zn 159 0.9 2.23 1.43", "160 In2Zn 160 0.7 1.42 0.74", "161 In3Zn 161 0.8 1.62 1.62", "162 In4 162 0.5 1.57 1.51", "163 InGaZn2 163 0.8 1.05 0.41", "164 In4 164 0.8 1.74 1.74", "165 In2Ga 165 0.7 0.40 0.27", "166 InGaZn2 166 1.4 1.70 1.14", "167 In2Ga 167 1.0 1.91 1.91", "168 In4 168 0.6 0.96 0.96", "169 In3Zn 169 0.6 1.79 1.75", "170 In3 170 0.8 0.74 0.74", "171 In4 171 0.6 1.38 1.26", "172 In3 172 1.5 0.73 0.71", "173 In2GaZn 173 0.9 1.90 1.90"], "after_a_plain_relaxation": {"mean_eV": 1.38, "standard_deviation_eV": 0.66, "mean_by_metals_eV": {"In3": "0.79 at 12 sites", "In2Zn": "1.12 at 4 sites", "In3Ga": "1.16 at 11 sites", "In3Zn": "1.44 at 16 sites", "In2Ga": "1.46 at 13 sites", "In2GaZn": "1.48 at 5 sites", "InGa2": "1.53 at 3 sites", "In4": "1.59 at 18 sites", "InGaZn": "1.60 at 5 sites", "InGaZn2": "1.65 at 3 sites"}}}, "cell's_gap_eV": {"r²SCAN": 1.11, "HSE06": 2.15, "DD-PBE0": 2.91, "HISS": 3.1, "HSE06, relaxed": 2.23}, "lowest_at_charge_+2": [{"site": "O 157 (In2Zn)", "its_metals_in_the_perfect_film_(and_how_many_O_each_has)": "Zn at 2.01 Å (4 O), In at 2.05 Å (4 O), In at 2.06 Å (5 O)", "film's_change": {"furthest_move": "In by 2.01 Å", "move_over_0.5_Å": "6 In, 11 O and 1 Zn", "bonds_broken": "6 In–O and 1 Ga–O", "bonds_made": "8 In–O and 1 Zn–O"}, "atoms_within_3.5_Å_xyz": "Zn -1.78 1.06 -1.87; O -0.19 2.70 0.94; O -1.39 -0.70 -2.41; O -2.77 1.09 -0.01; O 2.97 -0.93 0.31; O -1.71 -2.20 1.50; In 0.73 3.08 -0.90; O 1.78 -1.01 -2.59; Zn 2.44 -2.11 -1.12; In -3.22 -0.69 0.99", "formation_energy_eV": {"r²SCAN": 1.49, "HSE06": 1.6, "DD-PBE0": 2.26, "HISS": 2.52, "HSE06, relaxed": 1.74}}, {"site": "O 75 (In3Ga)", "its_metals_in_the_perfect_film_(and_how_many_O_each_has)": "Ga at 1.88 Å (4 O), In at 2.05 Å (5 O), In at 2.24 Å (7 O), In at 2.61 Å (6 O)", "film's_change": {"furthest_move": "In by 1.77 Å", "move_over_0.5_Å": "7 In, 1 Ga, 10 O and 2 Zn", "bonds_broken": "11 In–O and 2 Zn–O", "bonds_made": "10 In–O, 1 Ga–O and 1 Zn–O"}, "atoms_within_3.5_Å_xyz": "In -0.27 0.89 1.93; O -0.55 2.14 0.02; O 1.83 1.00 1.46; Ga 2.33 1.22 -0.39; O -1.61 -2.27 0.52; O -2.32 0.51 1.60; O 1.50 1.52 -2.04; O 0.66 -2.14 -1.93; O 2.92 -0.44 -0.71; O 0.45 -0.92 2.90; In -2.75 1.86 -0.13; Zn -2.67 -1.76 -1.09; In -0.24 -2.69 2.08", "formation_energy_eV": {"r²SCAN": 1.51, "HSE06": 1.42, "DD-PBE0": 2.08, "HISS": 2.09, "HSE06, relaxed": 1.57}}, {"site": "O 75 (In3Ga)", "its_metals_in_the_perfect_film_(and_how_many_O_each_has)": "Ga at 1.88 Å (4 O), In at 2.05 Å (5 O), In at 2.24 Å (7 O), In at 2.61 Å (6 O)", "film's_change": {"furthest_move": "In by 1.60 Å", "move_over_0.5_Å": "7 In, 16 O, 1 Ga and 2 Zn", "bonds_broken": "12 In–O, 1 Ga–O and 3 Zn–O", "bonds_made": "12 In–O, 1 Ga–O and 2 Zn–O"}, "atoms_within_3.5_Å_xyz": "In -0.22 0.84 2.12; O -0.66 2.24 -0.09; O 1.63 1.20 1.30; Ga 2.24 1.27 -0.43; O -1.56 -2.29 0.49; O -2.28 0.52 1.70; O 0.68 -2.17 -1.92; O 1.45 1.60 -2.08; O 2.94 -0.35 -0.78; O 0.60 -0.98 2.99; In -0.14 -2.62 2.02; In -2.76 1.85 -0.09; Zn -2.72 -1.78 -1.06", "formation_energy_eV": {"r²SCAN": 1.55, "HSE06": 1.44, "DD-PBE0": 2.1, "HISS": 2.0, "HSE06, relaxed": 1.61}}, {"site": "O 92 (In3)", "its_metals_in_the_perfect_film_(and_how_many_O_each_has)": "In at 2.06 Å (6 O), In at 2.07 Å (5 O), In at 2.14 Å (6 O)", "film's_change": {"furthest_move": "O by 1.43 Å", "move_over_0.5_Å": "9 O, 1 Zn and 3 In", "bonds_broken": "8 In–O and 2 Zn–O", "bonds_made": "7 In–O and 1 Zn–O"}, "atoms_within_3.5_Å_xyz": "O -1.07 -0.75 1.04; In -0.09 1.18 1.52; In -1.21 -1.08 -1.15; O 0.63 -0.62 -2.18; O 1.91 1.30 0.53; O -1.13 2.26 0.12; In 2.09 0.79 -1.65; Zn 2.57 -0.62 0.84; O 1.45 -2.17 1.19; O -2.90 0.12 -0.91; Ga -2.24 1.82 -1.26; O -0.34 -2.97 -1.15; O 0.71 0.08 3.12; In -0.14 -1.91 2.65; O -1.26 1.32 -2.72; O 3.11 -1.03 -0.99", "formation_energy_eV": {"r²SCAN": 1.56, "HSE06": 1.41, "DD-PBE0": 2.08, "HISS": 2.13, "HSE06, relaxed": 1.56}}, {"site": "O 127 (In3)", "its_metals_in_the_perfect_film_(and_how_many_O_each_has)": "In at 2.00 Å (5 O), In at 2.12 Å (5 O), In at 2.15 Å (6 O)", "film's_change": {"furthest_move": "In by 1.47 Å", "move_over_0.5_Å": "2 In, 2 Zn and 4 O", "bonds_broken": "3 In–O, 1 Ga–O and 3 Zn–O", "bonds_made": "5 In–O and 2 Zn–O"}, "atoms_within_3.5_Å_xyz": "In 1.70 0.74 -0.03; O 1.49 -1.36 -0.64; O 0.92 0.39 1.93; In -1.02 1.27 1.76; In -0.30 -1.75 -1.80; O -2.34 1.26 0.17; O -1.87 -1.87 -0.49; O 1.14 2.07 -1.59; O -0.98 -0.08 -2.82; O 0.01 2.93 0.76; Zn -3.14 -0.36 -0.47; Ga -0.38 1.64 -2.75", "formation_energy_eV": {"r²SCAN": 1.62, "HSE06": 1.64, "DD-PBE0": 2.32, "HISS": 2.56, "HSE06, relaxed": 1.74}}], "lowest_at_charge_0,_from_215_starts": [{"site": "O 157 (In2Zn)", "trapped_electrons": {"of_the_highest_filled_level": "In with 3 O has 21% (and gains 0.63 e), In with 4 O has 14% (and gains 0.46 e)", "closest_of_those_metals": "In–In at 3.03 Å, against 3.92 in the perfect film"}, "film's_change": {"furthest_move": "Zn by 0.96 Å", "move_over_0.5_Å": "1 Zn, 1 O and 1 In", "bonds_made": "1 Zn–O"}, "atoms_within_3.5_Å_xyz": "In 0.23 1.29 0.00; In 0.48 -1.54 1.05; O -1.35 -0.83 -2.35; Zn -1.96 0.92 -1.88; O -0.47 2.21 1.88; O -0.69 2.36 -1.61; O -1.57 -2.09 1.41; O 2.84 -0.91 0.46; O -2.85 1.09 0.03; O 1.07 -3.07 -0.33; O 1.89 2.66 0.18; O 1.96 -1.05 -2.62; In -3.21 -0.69 1.02", "formation_energy_eV": {"r²SCAN": 2.45, "HSE06": 2.18, "DD-PBE0": 2.19, "HISS": 2.49, "HSE06, relaxed": 2.13}}, {"site": "O 109 (In3)", "trapped_electrons": {"of_the_highest_filled_level": "In with 4 O has 18% (and gains 0.56 e), In with 5 O has 16% (and gains 0.54 e)", "closest_of_those_metals": "In–In at 2.83 Å, against 3.54 in the perfect film"}, "film's_change": {"furthest_move": "O by 0.86 Å", "move_over_0.5_Å": "2 O and 2 In", "bonds_broken": "1 In–O", "bonds_made": "2 In–O"}, "atoms_within_3.5_Å_xyz": "In -0.82 -0.16 1.23; In 0.49 -1.62 -0.81; O -0.39 1.99 0.18; In 1.61 1.86 -0.53; O 2.58 -0.91 -0.19; O -2.88 -0.36 0.74; O -0.76 1.29 2.83; O 2.40 1.69 1.36; O 1.32 -0.71 -2.89; O -2.16 0.97 -2.27; O -1.74 -2.42 -1.55; O 0.52 2.30 -2.39; O -0.68 -1.46 2.97; O 1.19 -3.13 0.82", "formation_energy_eV": {"r²SCAN": 2.54, "HSE06": 2.35, "DD-PBE0": 2.38, "HISS": 2.78, "HSE06, relaxed": 2.33}}], "level_(+2/0)_from_the_conduction_edge_eV": {"r²SCAN": 0.48, "HSE06": 0.38, "DD-PBE0": 0.06, "HISS": 0.25, "HSE06, relaxed": 0.28}, "methods_agree_on_its_sign": true, "notes": ["The defect was undone at 44 minima of charge +2, and gains of up to 0.85 eV were added back at 70 of all 572."], "run_times": ["rough r²SCAN relaxations of a search, in our DFT code, 122 runs (173 atoms): 123 to 3,961 s each on 4 vCPUs (AMD EPYC, Intel Xeon).", "relaxations with a learned potential, and not DFT, 2 runs (173 atoms): 52 to 60 s each on one shared H100.", "anneals by molecular dynamics, and relaxations with a learned potential, and not DFT, 2 runs (173 atoms): 439 to 449 s each on one shared H100.", "r²SCAN single points at the search's sites, with the search for lower states, in our DFT code, 7 runs (173 atoms): 3,896 to 9,581 s each on 8 vCPUs (AMD EPYC, Intel Xeon).", "r²SCAN relaxation and single point, in our DFT code, 10 runs (173 to 174 atoms): 170 to 783 s each on 8 vCPUs (AMD EPYC, Intel Xeon).", "single points in HSE06, DD-PBE0, HISS, with the search for lower states, in our DFT code, 3 runs (173 atoms): 43 to 59 s each on one H100.", "HSE06 relaxation and single point, in our DFT code, 3 runs (173 atoms): 26 to 33 s each on one H100.", "single points in HSE06, DD-PBE0, HISS, with the search for lower states, in our DFT code (174 atoms): 40 s on one H200.", "HSE06 relaxation and single point, in our DFT code (174 atoms): 30 s on one H200.", "rough r²SCAN relaxations of a search, in our DFT code (174 atoms): 61 s on 8 vCPUs (AMD EPYC).", "single points in r²SCAN, HSE06, DD-PBE0, HISS, with the search for lower states, in our DFT code (174 atoms): 136 s on one H200.", "single points in HSE06, with the search for lower states, in our DFT code (174 atoms): 39 s on one H200.", "single points in HSE06, DD-PBE0, HISS, with the search for lower states, in our DFT code, 11 runs (173 atoms): 678 to 2,390 s each on 16 vCPUs (AMD EPYC, Intel Xeon).", "HSE06 relaxation and single point, in our DFT code, 6 runs (173 atoms): 507 to 2,265 s each on 16 vCPUs (AMD EPYC, Intel Xeon).", "the whole cell's rough r²SCAN force constants, by finite differences, in our DFT code, 12 runs (173 atoms): 7,358 to 17,137 s each on 4 vCPUs (AMD EPYC, Intel Xeon).", "r²SCAN saddle search and single point, in our DFT code, 5 runs (173 atoms): 226 to 710 s each on 8 vCPUs (AMD EPYC, Intel Xeon).", "HSE06 saddle search and single point, in our DFT code, 5 runs (173 atoms): 896 to 4,796 s each on 16 vCPUs (AMD EPYC, Intel Xeon).", "the molecule O₂ in each method, in our DFT code (2 atoms): 58 s on one H200."]}